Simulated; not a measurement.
{"formula": "YPt6Sb", "space_group": "P4/mmm", "property": "orbital make-up of the electronic states", "method": {"name": "r²SCAN, with Löwdin's projections of the states", "program": "our DFT code", "known_error": "In our tests on 61 crystals, our DFT code and VASP agreed within 0.05 eV on a centre and 1 point on a share nine times in ten, but another choice of orbitals often changes a share by 10 to 60% of itself, and typically moves a centre by 0.1 eV, or by 0.3 for an early metal's d and 0.7 for a metal's p."}, "notes": ["Our DFT code projects the states on free atoms' orbitals, made orthogonal by Löwdin's method, and our own script averages over energy, so counts and shares are approximate.", "A shell's centre is the mean energy of the middle 80% of its filled states, over all its element's atoms, and its marks are the means around their 10% and 90% points. Its count includes its share of the bonds, so a formally empty shell has one too.", "Energies are from the Fermi level, and states are counted down to −12 eV, or −17 for Y 4d, Sb 5s and Sb 5p. A shell may have gaps between its marks, so its centre is a mean and needn't be a level. Weight in a distant band can pull a mark far out, and the centre too.", "Densities of states are of both spins, and are converged to about 5%, except beside narrow peaks and in dips. Those at the Fermi level are averaged over about 0.1 eV, so beside a steep edge they take in its tail.", "The rest of the states lies in shells that aren't named, such as most elements' outer s, or in no orbital, as between the atoms. Most metals' empty p shells aren't projected on, so their neighbours' counts and shares take in part of that weight.", "The d shell of Y is wide enough to take in part of the neighbours' states, so its weight in the filled states and at the Fermi level can be too high.", "These states are calculated without spin–orbit coupling, which would split Pt 5d and Sb 5p."], "structure": {"cell": {"a": 4.066, "c": 8.167}, "sites": [["Y", "1a", 0, 0, 0], ["Pt", "1c", 0.5, 0.5, 0], ["Pt", "1d", 0.5, 0.5, 0.5], ["Pt", "4i", 0, 0.5, 0.255], ["Sb", "1b", 0, 0, 0.5]], "relaxed_in": "r²SCAN", "starting_structure": "a calculated one from the Alexandria database"}, "values": {"filled_shells": {"Y 4d": {"electrons_per_atom": 2.2, "centre_eV": -3.7, "lower_mark_eV": -6.1, "upper_mark_eV": -1.5}, "Pt 5d": {"electrons_per_atom": 9.0, "centre_eV": -3.38, "lower_mark_eV": -5.6, "upper_mark_eV": -1.2}, "Sb 5s": {"electrons_per_atom": 1.7, "centre_eV": -10.45, "lower_mark_eV": -12.5, "upper_mark_eV": -2.1}, "Sb 5p": {"electrons_per_atom": 3.0, "centre_eV": -5.97, "lower_mark_eV": -7.9, "upper_mark_eV": -1.9}}, "states_at_the_fermi_level_per_eV_per_atom": 0.36, "mean_states_per_eV_per_atom_in_ranges_from_the_fermi_level": {"−1.5 to 0 eV": 0.62, "−0.3 to 0 eV": 0.44, "0 to 0.3 eV": 0.25, "0 to 1.5 eV": 0.45}, "shares_at_the_fermi_level_percent": {"Pt 5d": 83, "Sb 5p": 8, "Y 4d": 2, "the rest": 6}, "states_at_the_fermi_level_per_eV_per_atom_of_its_element": {"Y 4d": 0.063, "Pt 5d": 0.4, "Sb 5s": 0.007, "Sb 5p": 0.23}}, "ground_state": {"method": "r²SCAN", "program": "our DFT code", "energy_above_hull_meV_per_atom": 67, "magnetic_order": "none"}, "notes_on_the_results": {"notes": ["Within 1.5 eV of the Fermi level the density of states, per eV and atom and averaged over about 0.1 eV, is highest (0.90) at the lower end of that range. Within 1.5 eV of the Fermi level it is lowest (0.22) at +0.20 eV."]}, "run_times": {"this_property": ["Our DFT code, r²SCAN single point with density of states (8 atoms, 405 k-points, 2,048-point k-mesh for the density of states): 14 s on 16 vCPUs (AMD EPYC)."]}}